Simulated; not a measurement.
{"formula": "LuSi", "space_group": "Cmcm", "property": "relaxed structure and formation energy", "method": {"name": "r²SCAN", "program": "dft", "known_error": "On alloys and other crystals with few anions or none in our tests, it missed measured formation enthalpies by 0.05 eV per atom and volumes by 1.5% on average. Its competing phases and elements may have used one too. Put on one zero, their energies agreed within 0.13 meV per atom in nine of ten, but about one magnetic run in fifty ended in another state."}, "notes": ["A learned potential took the relaxation's first steps, and DFT finished it. No distortion of lower symmetry was looked for, except any that an order of spins or orbitals brings, so the crystal may be unstable against one.", "The hull is built from a list of measured and predicted phases of these elements, in the same method. Most of those were relaxed by a learned potential and then loosely by DFT, which in a few left the potential's cell as it was.", "The states at the Fermi level are averaged over about 0.1 eV.", "The formation energy is relative to hcp Lu (ferromagnetic in r²SCAN, unlike the real metal; the moments lower it by about 25 meV per atom) and diamond Si.", "The relaxed crystal is itself among the listed phases, one from the Materials Project."], "values": {"formation_energy_eV_per_atom": -0.848, "energy_above_hull_meV_per_atom": 0, "cohesive_energy_eV_per_atom": 5.35, "band_gap_eV": 0.0, "states_at_fermi_level_per_eV_per_atom": 0.42, "unenhanced_sommerfeld_coefficient_mJ_per_K2_per_mol_of_atoms": 0.99, "density_g_per_cm3": 8.5, "volume_Å3_per_atom": 19.83, "magnetic_order": "none", "dimensions_of_bonding": 3, "is_polar": false, "nearest_neighbours_Å": {"Si–Si": 2.47, "Lu–Si": 2.86}, "neighbours": {"Lu": "7 Si (4 at 2.86, 1 at 2.87 and 2 at 3.05 Å) and 6 Lu (2 at 3.43 and 4 at 3.58 Å)", "Si": "2 Si at 2.47 Å (99° apart) and 7 Lu (4 at 2.86, 1 at 2.87 and 2 at 3.05 Å)"}, "lowest_mixture_of_other_formulas": [{"formula": "Lu11Si10", "space_group": "I4/mmm", "share_of_atoms": 0.75, "formation_energy_eV_per_atom": -0.788, "structure_is_by_analogy": true}, {"formula": "Lu3Si4", "space_group": "Cmcm", "share_of_atoms": 0.25, "formation_energy_eV_per_atom": -0.711, "structure_is_by_analogy": true}], "energy_above_that_mixture_meV_per_atom": -80}, "measured": ["Measured: band gap 0 eV (metallic, no gap).", "Measured: density 8.461 g/cm³ (X-ray)."], "structure": {"cell": {"a": 4.135, "b": 10.231, "c": 3.75}, "sites": [["Lu", "4c", 0, 0.1403, 0.25], ["Si", "4c", 0, 0.4213, 0.25]], "relaxed_in": "r²SCAN", "before_relaxation": {"source": "a calculated one from the Materials Project", "space_group": "Cmcm", "cell": {"a": 4.155, "b": 10.261, "c": 3.744}, "sites": [["Lu", "4c", 0, 0.1407, 0.25], ["Si", "4c", 0, 0.4216, 0.25]]}}, "notes_on_the_results": {"notes": ["Another structure of this formula, one built by analogy with a form of ErSi, in space group Pnma, is level with the crystal, and has nearly the same volume.", "No lower state came from starting with parallel spins."]}, "run_times": {"relaxation_and_ground_state": ["r²SCAN single point, 4 runs (4 atoms): from 6 s (400 k-points, light settings) to 9 s (400 k-points, spin-polarised, light settings) on 4 vCPUs (AMD EPYC), summing to 31 s.", "r²SCAN relaxation (4 atoms, 480 k-points, 6 steps): 12 s on 4 vCPUs (AMD EPYC).", "r²SCAN relaxation (4 atoms, 2,646 k-points, 5 steps): 16 s on 16 vCPUs (AMD EPYC).", "r²SCAN single point with band energies (4 atoms, 576 k-points, bands at 432 k-points): 17 s on 4 vCPUs (AMD EPYC).", "Together these used 8.3 vCPU-minutes."]}}